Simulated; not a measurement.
{"formula": "Na5TaO5", "space_group": "C2/c", "property": "band gap", "method": {"name": "HSE06, without phonons or spin–orbit coupling, but for the values that name the coupling", "program": "our DFT code"}, "notes": ["The change that spin–orbit coupling makes to the gap is from HSE06 made self-consistent with it."], "structure": {"cell": {"a": 6.264, "b": 10.199, "c": 9.984, "beta": 106.72}, "sites": [["Na", "4e", 0, 0.1699, 0.25], ["Na", "8f", 0.166, 0.3413, 0.0786], ["Na", "8f", 0.1705, 0.1147, 0.5492], ["Ta", "4e", 0, 0.5922, 0.25], ["O", "4e", 0, 0.4067, 0.25], ["O", "8f", 0.1318, 0.3286, 0.6182], ["O", "8f", 0.2033, 0.1068, 0.1047]], "relaxed_in": "r²SCAN", "starting_structure": "a calculated one from the Materials Project"}, "values": {"band_gap_eV": 4.12, "gap_type": "direct", "valence_top_at": "Γ", "conduction_bottom_at": "Γ", "least_direct_gap_eV": 4.12, "band_gap_with_spin_orbit_eV": 4.12, "least_direct_gap_with_spin_orbit_eV": 4.12}, "ground_state": {"method": "r²SCAN", "program": "our DFT code", "energy_above_hull_meV_per_atom": 0, "band_gap_eV": 3.08, "band_gap_with_spin_orbit_eV": 3.08, "magnetic_order": "none"}, "notes_on_the_results": {"notes": ["The remaining notes are on the crystal's structure and ground state.", "An estimate puts this formula's other structure higher. It rests on a stored DFT result in ABINIT's r²SCAN, shifted by a fit to the scale of our DFT code's r²SCAN. Only the shift depends on a structure that a learned potential relaxed."], "on_the_method": {"known_error": "In our tests on 35 oxides of early transition metals to which it gave over 4 eV, HSE06's gap was always wider than the measured one, mostly an edge of absorption, by 1.0 eV on average."}}, "run_times": {"this_property": ["Our DFT code, HSE06 single point with band energies (22 atoms, 18 k-points, bands at 4 k-points): 22 s on 16 vCPUs (AMD EPYC).", "Our DFT code, HSE06 single point (22 atoms, 12 k-points): 11 s on 16 vCPUs (AMD EPYC).", "Our DFT code, HSE06+SOC single point (22 atoms, 12 k-points): 58 s on 16 vCPUs (AMD EPYC).", "Together these used 24 vCPU-minutes."]}}